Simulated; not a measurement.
{"formula": "Y2Pd4Zn3", "space_group": "Cmce", "property": "orbital make-up of the electronic states", "method": {"name": "r²SCAN, with Löwdin's projections of the states", "program": "our DFT code", "known_error": "In our tests on 61 crystals, our DFT code and VASP agreed within 0.05 eV on a centre and 1 point on a share nine times in ten, but another choice of orbitals often changes a share by 10 to 60% of itself, and typically moves a centre by 0.1 eV, or by 0.3 for an early metal's d and 0.7 for a metal's p."}, "notes": ["Our DFT code projects the states on free atoms' orbitals, made orthogonal by Löwdin's method, and our own script averages over energy, so counts and shares are approximate.", "A shell's centre is the mean energy of the middle 80% of its filled states, over all its element's atoms, and its marks are the means around their 10% and 90% points. Its count includes its share of the bonds, so a formally empty shell has one too.", "In our tests against measurement (in arXiv:1505.05245 and arXiv:2007.11150), r²SCAN put the d states of Zn and Cd 1.6 to 3.2 eV too high.", "Energies are from the Fermi level, and states are counted down to −12 eV, or −17 for Y 4d and Zn 3d. A shell may have gaps between its marks, so its centre is a mean and needn't be a level. Weight in a distant band can pull a mark far out, and the centre too.", "Densities of states are of both spins, and are converged to about 5%, except beside narrow peaks and in dips. Those at the Fermi level are averaged over about 0.1 eV, so beside a steep edge they take in its tail.", "The d shell of Y is wide enough to take in part of the neighbours' states, so its weight in the filled states and at the Fermi level can be too high."], "caution": "Some of these results are doubtful; see the notes after them.", "values": {"filled_shells": {"Y 4d": {"electrons_per_atom": 2.1, "centre_eV": -2.67, "lower_mark_eV": -5.7, "upper_mark_eV": -0.3}, "Pd 4d": {"electrons_per_atom": 9.4, "centre_eV": -3.37, "lower_mark_eV": -4.9, "upper_mark_eV": -2.2}, "Zn 3d": {"electrons_per_atom": 10.0, "centre_eV": -7.4, "lower_mark_eV": -7.7, "upper_mark_eV": -6.9}}, "states_at_the_fermi_level_per_eV_per_atom": 0.38, "mean_states_per_eV_per_atom_in_ranges_from_the_fermi_level": {"−1.5 to 0 eV": 0.35, "−0.3 to 0 eV": 0.38, "0 to 0.3 eV": 0.4, "0 to 1.5 eV": 0.53}, "shares_at_the_fermi_level_percent": {"Y 4d": 36, "Pd 4d": 16, "Zn 3d": 1, "the rest": 47}, "states_at_the_fermi_level_per_eV_per_atom_of_its_element": {"Y 4d": 0.62, "Pd 4d": 0.14, "Zn 3d": 0.009}}, "structure": {"cell": {"a": 5.547, "b": 15.077, "c": 7.55}, "sites": [["Y", "8f", 0, 0.1133, 0.4187], ["Pd", "8e", 0.25, 0.4418, 0.25], ["Pd", "8f", 0, 0.178, 0.0232], ["Zn", "4a", 0, 0, 0], ["Zn", "8e", 0.25, 0.2727, 0.25]], "relaxed_in": "r²SCAN", "starting_structure": "a calculated one from the Open Quantum Materials Database"}, "ground_state": {"method": "r²SCAN", "program": "our DFT code", "energy_above_hull_meV_per_atom": 10, "magnetic_order": "none"}, "notes_on_the_results": {"notes": ["Within 1.5 eV of the Fermi level the density of states, per eV and atom and averaged over about 0.1 eV, is highest (0.65) at +0.55 eV. Within 1.5 eV of the Fermi level it is lowest (0.29) at −1.45 eV.", "The rest of the states lies in shells that aren't named, such as most elements' outer s, or in no orbital, as between the atoms. At the Fermi level it is so large that the named shells are a poor description. Most metals' empty p shells aren't projected on, so their neighbours' counts and shares take in part of that weight."]}, "run_times": {"this_property": ["Our DFT code, r²SCAN single point with density of states (18 atoms, 245 k-points, 1,521-point k-mesh for the density of states): 2.4 min on 16 vCPUs (Intel Xeon)."]}}